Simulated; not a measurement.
{"formula": "ErP", "space_group": "Fm-3m", "property": "dilute substitutional solute", "of": {"solute": "Al"}, "method": {"name": "r²SCAN supercell, relaxed in a fixed cell and corrected for its strain", "program": "our DFT code", "known_error": "In pure non-magnetic metals, plain r²SCAN missed 22 measured heats of solution by 0.13 eV on average and up to 0.5, 32 changes of volume by 0.6 Å³ and up to 3.8, with transition metals' the worst, and 18 bindings with a vacancy by 0.07 eV and up to 0.2, and all three heats at saturation were 0.3 to 0.7 eV too high; no compound was checked."}, "notes": ["One atom of Al took the place of one of Er or P in a supercell of 54 atoms that repeats every 11.9 Å, and the atoms were relaxed in the fixed cell. Each of two unlike sites was calculated.", "The remaining notes are on the crystal's structure and ground state.", "Er is calculated as trivalent, with its 4f electrons held in the core, so their moment and levels are left out. Its PAW file is pslibrary's, regenerated with an added f projector that was set by agreement with VASP."], "caution": "Some of these results are doubtful; see the notes after them.", "structure": {"cell": {"a": 5.605}, "sites": [["Er", "4a", 0, 0, 0], ["P", "4b", 0.5, 0.5, 0.5]], "relaxed_in": "r²SCAN", "starting_structure": "a calculated one from the Materials Project"}, "values": {"replaces": "Er", "heat_of_solution_from_its_element_eV": 0.36, "chemical_potential_of_the_replaced_atom_for_that_heat_from_its_element_eV": -3.69, "heat_of_solution_at_saturation_eV": 1.83, "change_of_volume_Å3_per_solute_atom": -9.7, "strongest_binding_with_a_neighbouring_vacancy_that_is_not_rare_at_that_chemical_potential_eV": null}, "ground_state": {"method": "r²SCAN", "program": "our DFT code", "energy_above_hull_meV_per_atom": 0, "magnetic_order_without_4f_moments": "none"}, "notes_on_the_results": {"notes": ["With a lone vacancy of Er, a check fails. It seems to shift the Fermi level of so small a supercell, which can make its energy far too high. So any figure below for the binding energy is only as calculated, and doesn't count as a value.", "Its heat of solution on Er is 0.36 eV, counted from fcc Al (space group Fm-3m). That is for the growth of the host that favours the solute most, with a chemical potential, counted from the element at 0 K, of −3.69 eV for Er, in equilibrium with solid ErP₅ (structure by analogy). The heat would be 0.92 eV on P, in the growth that favours each. So those differences needn't be site preferences. The Al prefers the site of Er to that of P by 4.26 eV where the host is grown poorest in Er, and the site of P to that of Er by 3.13 eV where it is poorest in P. At saturation the heat on Er is 1.83 eV, with chemical potentials, counted from the elements at 0 K, of −1.46 eV for Al and −3.69 eV for Er, in equilibrium with solid AlP from the Materials Project. The higher the heat at saturation, the less dissolves.", "With the Al on Er, relaxing moves the nearest atoms: 6 P by 0.11 Å inwards. The Al stays on the site, and as nearest neighbours has 6 P at 2.69 Å. By the cell's stress and the host's bulk modulus, each atom of Al would shrink the crystal by 9.7 Å³, or 44% of a mean atom's volume. For the fixed cell's strain, 0.02 eV has been taken off its energy there. This state has no moments, and no run started with one on the solute.", "On P the Al would change the volume by +4.6 Å³, and has 6 Er at 2.95 Å.", "Its binding energy with a vacancy of P at 2.80 Å is 0.52 eV, so they attract. There the Al, which is on Er, moves 0.32 Å away from the empty site. With other neighbours it is 0.14 eV for Er at 3.96 Å. Each is counted from the solute and the vacancy in cells of their own, with every cell corrected for its strain. A lone vacancy takes 3.50 eV on P and 3.87 eV on Er, in the growth for which the heat of solution is given. A kind that takes over 0.3 eV more than the cheapest is rare, and its binding doesn't count.", "No site between the atoms was calculated. Each cell was relaxed again after the Al, or a lone vacancy's neighbour, had been pushed 0.3 Å off its place, so that no symmetry could hold it. That gained no more than 0.02 eV. A lower form may still have been missed. Zero-point motion and the entropy of vibrations are left out. The 4f electrons of Er are held in the core, so their moments are left out, and their number can't change.", "The remaining notes are on the crystal's structure and ground state.", "In r²SCAN the crystal came out without moments, but a metal with much Er can have a lower state with weak 5d moments, as the element has. The crystal's height above the hull, if any, would then be slightly too high."]}, "run_times": {"this_property": ["Choice of a supercell: 4 s on 16 vCPUs (AMD EPYC).", "Our DFT code, r²SCAN single point, 3 runs (2 atoms, 15×15×15 k-mesh): 10 s each on 4 vCPUs (Intel Xeon), summing to 30 s.", "Our DFT code, r²SCAN single point, 6 runs (5×5×5 k-mesh): from 32 s (54 atoms) to 3.1 min (53 atoms) on 16 vCPUs, summing to 7.3 min.", "Our DFT code, r²SCAN relaxation in a fixed cell, 18 runs (16 k-points): from 9 s (53 atoms, 4 steps) to 1.9 min (53 atoms, 8 steps) on 16 vCPUs, summing to 13 min.", "Together these used 5.5 vCPU-hours.", "Its runs, timed or not, include those on the perfect crystal, but not any shared ones behind its elements' energies and its competing phases."]}}